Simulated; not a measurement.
{"material": "amorphous Ca₀.₉Sc₀.₁O₁.₀₅ on Si", "family": "amorphous insulators on silicon, germanium and other cubic channels", "design": {"channel": "Si", "host": "Ca", "guest": "Sc", "share": 0.1, "nitrogen": 0}, "what": "one cell of amorphous Ca₀.₉Sc₀.₁O₁.₀₅", "formula": "Ca50Sc6O59", "method": "Quenched from the melt with the learned potential PET-MAD, which also gave the vibrations, and relaxed with its cell in r²SCAN (our DFT code). The gap with vibrations is from one snapshot, so its difference from the gap at rest is noisy. A gap is at Γ. It passes over one filled level for every 20 anions, and up to as many empty ones that are spread over fewer than ten atoms. Our DFT code is version 0.2.0, and VASP is version 6.6.1, in our patched build r10. PET-MAD gives forces in two ways, as the gradient of its energy and by a quicker direct prediction, which needn't agree with it. This cell was quenched with the gradient, and the glasses in the method's own check against measurements with the direct forces. The optical permittivity is from r²SCAN in VASP.", "check_against_measurements": {"summary": "This method failed its check, against internal photoemission from one group on 12 channels and photoemission from seven groups on silicon. Between channels, a change in the insulator's conduction edge over the channel's valence edge was 0.68 eV off (root mean square), where 0.5 was allowed and predicting no change gives 0.70. A change of insulator was 0.69 eV off for electrons, against 0.64, and 0.87 for holes, against 0.92. Without silica, both were about twice as far off as predicting no change. Against internal photoemission, the conduction edges of insulators other than silica lay 0.5 eV too low on silicon, on average, and 0.5 eV too high on germanium. Barriers for holes were 0.7 eV too high on average, and Al₂O₃'s and HfO₂'s on silicon 0.9 to 2.3 eV too high. Nine of the alloy channels weren't compared, SiGe among them. The channel's gap, which the barrier for electrons subtracts, is unchecked, as are the density, the permittivity and the bonds.", "properties": {}}, "caveats": ["By our own rule, a cell is partly crystallised if its cations' strongest Bragg peak is over half a perfect crystal's. Glassy ones have 0.15 to 0.4 of it, and some lie between.", "The hybrid's gaps of these glasses can miss those of real films by about 2 eV either way. Silica's is 9.9 eV against a measured 8.9 (Afanas'ev and Stesmans, 2000)."], "quench_ps": 13.8, "partly_crystallised": false, "density_g_cm3": 3.0, "optical_permittivity_zz": 3.405, "gap_ev": {"r2scan": 3.482, "hse06": 4.397, "dielectric_dependent_pbe0": 5.493, "dielectric_dependent_pbe0_with_vibrations": 5.098}, "cations": {"Ca": {"anions_around": 5.08, "median_bond_angstrom": 2.339}, "Sc": {"anions_around": 4.833, "median_bond_angstrom": 2.06}}, "largest_force_left_ev_angstrom": 0.012, "structure_from_learned_potential": {"lattice_angstrom": [[12.137, 0.0, 0.0], [0.0, 12.137, 0.0], [0.0, 0.0, 12.137]], "sites_fractional": [["Ca", 0.1308, 0.718, 0.7241], ["O", 0.2795, 0.9778, 0.5226], ["O", 0.8971, 0.2935, 0.1545], ["Sc", 0.6779, 0.3649, 0.4009], ["O", 0.6803, 0.7804, 0.3263], ["O", 0.7714, 0.9736, 0.645], ["Ca", 0.463, 0.4651, 0.2226], ["Ca", 0.7405, 0.4234, 0.1598], ["O", 0.682, 0.65, 0.8514], ["Ca", 0.9346, 0.9364, 0.7584], ["O", 0.0757, 0.3364, 0.6637], ["O", 0.6945, 0.4512, 0.5553], ["Ca", 0.1491, 0.057, 0.4128], ["Ca", 0.3394, 0.4003, 0.4473], ["Ca", 0.1711, 0.9853, 0.6719], ["O", 0.385, 0.3074, 0.2733], ["O", 0.6864, 0.2745, 0.2565], ["Ca", 0.7142, 0.8139, 0.7863], ["Ca", 0.6757, 0.0549, 0.7901], ["O", 0.2688, 0.3462, 0.8548], ["Ca", 0.2011, 0.5757, 0.2959], ["Ca", 0.9411, 0.8548, 0.9918], ["O", 0.8584, 0.3203, 0.453], ["O", 0.0415, 0.5318, 0.9131], ["Ca", 0.7025, 0.3138, 0.8767], ["Ca", 0.2553, 0.2526, 0.6447], ["O", 0.0988, 0.7254, 0.2843], ["O", 0.7731, 0.0306, 0.3837], ["O", 0.5807, 0.2589, 0.4687], ["O", 0.5681, 0.4141, 0.8003], ["O", 0.409, 0.5923, 0.919], ["O", 0.9131, 0.5259, 0.6599], ["Ca", 0.7484, 0.6149, 0.4213], ["O", 0.16, 0.6758, 0.5271], ["Ca", 0.5199, 0.6672, 0.3227], ["Ca", 0.2015, 0.2906, 0.2816], ["O", 0.0137, 0.9249, 0.3715], ["O", 0.4517, 0.6402, 0.6739], ["O", 0.477, 0.0759, 0.2392], ["Ca", 0.0501, 0.2608, 0.4927], ["Ca", 0.6211, 0.578, 0.686], ["O", 0.3693, 0.5642, 0.3716], ["Ca", 0.6215, 0.8433, 0.5092], ["O", 0.8015, 0.2712, 0.7201], ["O", 0.2874, 0.561, 0.1244], ["O", 0.5495, 0.1484, 0.6964], ["Ca", 0.6913, 0.7495, 0.1353], ["Ca", 0.9771, 0.1949, 0.7522], ["O", 0.0329, 0.1029, 0.587], ["Sc", 0.8347, 0.3892, 0.6096], ["Ca", 0.4363, 0.1718, 0.3981], ["Ca", 0.9685, 0.3989, 0.2981], ["Ca", 0.0272, 0.1652, 0.1265], ["Ca", 0.2391, 0.9168, 0.9256], ["O", 0.6133, 0.4984, 0.3304], ["Ca", 0.1248, 0.6315, 0.0436], ["O", 0.8364, 0.5264, 0.2813], ["O", 0.5377, 0.6387, 0.1313], ["Ca", 0.1023, 0.8888, 0.1978], ["Ca", 0.8621, 0.5833, 0.8546], ["Ca", 0.553, 0.2209, 0.1399], ["O", 0.548, 0.9131, 0.8017], ["Ca", 0.1923, 0.1753, 0.907], ["O", 0.1177, 0.8148, 0.0241], ["O", 0.932, 0.0026, 0.1329], ["Sc", 0.9482, 0.6453, 0.2496], ["O", 0.3597, 0.0786, 0.9762], ["O", 0.3014, 0.1123, 0.7467], ["O", 0.3911, 0.8222, 0.9965], ["O", 0.0363, 0.2887, 0.8989], ["O", 0.5061, 0.3806, 0.0617], ["O", 0.3847, 0.3739, 0.6157], ["O", 0.1981, 0.243, 0.0975], ["O", 0.8812, 0.7519, 0.1442], ["O", 0.1896, 0.5407, 0.7231], ["Ca", 0.0913, 0.5093, 0.5692], ["Ca", 0.3483, 0.6786, 0.5319], ["O", 0.7123, 0.7131, 0.596], ["Ca", 0.6155, 0.9739, 0.2941], ["Ca", 0.5838, 0.5248, 0.9515], ["Ca", 0.443, 0.192, 0.8488], ["O", 0.2625, 0.837, 0.7606], ["O", 0.1318, 0.4287, 0.4], ["Ca", 0.5122, 0.9619, 0.9929], ["Ca", 0.4266, 0.0049, 0.6527], ["O", 0.9167, 0.7574, 0.8058], ["O", 0.9203, 0.6954, 0.4228], ["O", 0.529, 0.0095, 0.4742], ["O", 0.0398, 0.5259, 0.1747], ["Sc", 0.0609, 0.7793, 0.4447], ["O", 0.2478, 0.2243, 0.4557], ["Sc", 0.1169, 0.4194, 0.8124], ["Sc", 0.3956, 0.6711, 0.0554], ["Ca", 0.5573, 0.3254, 0.6388], ["Ca", 0.3713, 0.4923, 0.7597], ["O", 0.2339, 0.9953, 0.2606], ["O", 0.7795, 0.4505, 0.9786], ["Ca", 0.3176, 0.3948, 0.0289], ["O", 0.0184, 0.8487, 0.6043], ["Ca", 0.9631, 0.4052, 0.0239], ["O", 0.6614, 0.9292, 0.1194], ["Ca", 0.8557, 0.8957, 0.2746], ["Ca", 0.8897, 0.7071, 0.6188], ["Ca", 0.3738, 0.931, 0.3797], ["Ca", 0.9098, 0.9866, 0.516], ["O", 0.6269, 0.151, 0.9581], ["O", 0.0388, 0.1999, 0.3149], ["O", 0.806, 0.9571, 0.8926], ["O", 0.4604, 0.7861, 0.4388], ["Ca", 0.8448, 0.1831, 0.304], ["Ca", 0.4284, 0.7599, 0.8112], ["O", 0.076, 0.0321, 0.8396], ["Ca", 0.7717, 0.0512, 0.0412], ["Ca", 0.6686, 0.1075, 0.5378], ["Ca", 0.3201, 0.1071, 0.1504]]}, "structure_after_r2scan": {"lattice_angstrom": [[12.083, -0.013, -0.173], [-0.013, 12.285, -0.196], [-0.173, -0.196, 12.005]], "sites_fractional": [["Ca", 0.1305, 0.7148, 0.7299], ["O", 0.2727, 0.9591, 0.5214], ["O", 0.8949, 0.2887, 0.1471], ["Sc", 0.68, 0.3683, 0.4006], ["O", 0.6812, 0.782, 0.328], ["O", 0.7698, 0.9752, 0.6421], ["Ca", 0.4626, 0.4687, 0.222], ["Ca", 0.7394, 0.4208, 0.1562], ["O", 0.6818, 0.6546, 0.8586], ["Ca", 0.9335, 0.9357, 0.7632], ["O", 0.0689, 0.3397, 0.6593], ["O", 0.698, 0.4529, 0.5578], ["Ca", 0.1499, 0.0544, 0.414], ["Ca", 0.3409, 0.4051, 0.4475], ["Ca", 0.1712, 0.9807, 0.6737], ["O", 0.3842, 0.3119, 0.2698], ["O", 0.6877, 0.2781, 0.2533], ["Ca", 0.7128, 0.8123, 0.7885], ["Ca", 0.673, 0.0513, 0.7912], ["O", 0.2696, 0.3451, 0.8535], ["Ca", 0.2001, 0.5718, 0.2949], ["Ca", 0.9348, 0.8481, 0.9943], ["O", 0.8616, 0.3242, 0.4505], ["O", 0.0384, 0.5284, 0.915], ["Ca", 0.7026, 0.3127, 0.873], ["Ca", 0.2559, 0.2535, 0.6428], ["O", 0.101, 0.723, 0.2863], ["O", 0.7738, 0.035, 0.3832], ["O", 0.5871, 0.2599, 0.4664], ["O", 0.5733, 0.4204, 0.798], ["O", 0.4133, 0.5994, 0.9164], ["O", 0.915, 0.5306, 0.6623], ["Ca", 0.7495, 0.6158, 0.4217], ["O", 0.1568, 0.6754, 0.5347], ["Ca", 0.5201, 0.6686, 0.3293], ["Ca", 0.201, 0.2839, 0.2837], ["O", 0.0128, 0.9217, 0.3727], ["O", 0.4484, 0.6382, 0.674], ["O", 0.4817, 0.0794, 0.2287], ["Ca", 0.0491, 0.2599, 0.4888], ["Ca", 0.6195, 0.5799, 0.6855], ["O", 0.3687, 0.5678, 0.3757], ["Ca", 0.6301, 0.8501, 0.5115], ["O", 0.8012, 0.2729, 0.7141], ["O", 0.2865, 0.5609, 0.1214], ["O", 0.5516, 0.1518, 0.698], ["Ca", 0.6873, 0.7477, 0.1345], ["Ca", 0.9757, 0.1964, 0.7439], ["O", 0.0384, 0.1045, 0.5822], ["Sc", 0.8399, 0.3914, 0.6102], ["Ca", 0.4416, 0.176, 0.3913], ["Ca", 0.9691, 0.3973, 0.2946], ["Ca", 0.0247, 0.1595, 0.1228], ["Ca", 0.2366, 0.9134, 0.9322], ["O", 0.6124, 0.501, 0.3339], ["Ca", 0.1195, 0.6303, 0.0486], ["O", 0.8369, 0.5239, 0.2824], ["O", 0.5345, 0.6388, 0.136], ["Ca", 0.0993, 0.885, 0.2012], ["Ca", 0.8621, 0.5837, 0.8554], ["Ca", 0.5517, 0.2235, 0.1343], ["O", 0.5463, 0.9137, 0.7991], ["Ca", 0.1929, 0.1746, 0.9032], ["O", 0.1153, 0.8113, 0.0245], ["O", 0.9327, 0.9973, 0.1328], ["Sc", 0.9466, 0.643, 0.2525], ["O", 0.3603, 0.0798, 0.9744], ["O", 0.3022, 0.1134, 0.74], ["O", 0.3934, 0.8247, 0.0026], ["O", 0.0378, 0.2892, 0.8924], ["O", 0.5064, 0.3823, 0.059], ["O", 0.3866, 0.3712, 0.616], ["O", 0.195, 0.2375, 0.0958], ["O", 0.8795, 0.747, 0.1449], ["O", 0.1889, 0.539, 0.7274], ["Ca", 0.0901, 0.5101, 0.5691], ["Ca", 0.3458, 0.6897, 0.5339], ["O", 0.7114, 0.7151, 0.5994], ["Ca", 0.6136, 0.9754, 0.2937], ["Ca", 0.5847, 0.5271, 0.9524], ["Ca", 0.4428, 0.1926, 0.8488], ["O", 0.2605, 0.835, 0.7657], ["O", 0.1362, 0.4251, 0.3997], ["Ca", 0.5119, 0.9653, 0.9961], ["Ca", 0.4275, 0.007, 0.6479], ["O", 0.9155, 0.758, 0.8096], ["O", 0.9223, 0.6947, 0.4244], ["O", 0.5273, 0.0153, 0.4707], ["O", 0.0386, 0.5222, 0.1762], ["Sc", 0.063, 0.7804, 0.4493], ["O", 0.2539, 0.2172, 0.4526], ["Sc", 0.116, 0.4191, 0.8116], ["Sc", 0.3931, 0.6727, 0.0559], ["Ca", 0.5608, 0.3257, 0.6384], ["Ca", 0.3712, 0.4929, 0.7604], ["O", 0.2347, 0.9947, 0.2584], ["O", 0.7801, 0.4506, 0.9761], ["Ca", 0.313, 0.3886, 0.0339], ["O", 0.016, 0.8512, 0.608], ["Ca", 0.9625, 0.401, 0.0208], ["O", 0.6686, 0.9271, 0.1212], ["Ca", 0.8518, 0.8976, 0.2708], ["Ca", 0.8912, 0.708, 0.6208], ["Ca", 0.3734, 0.929, 0.38], ["Ca", 0.911, 0.9861, 0.5163], ["O", 0.6265, 0.1503, 0.9593], ["O", 0.0372, 0.1975, 0.3112], ["O", 0.8044, 0.9562, 0.8936], ["O", 0.4638, 0.7912, 0.4453], ["Ca", 0.8432, 0.1847, 0.303], ["Ca", 0.4285, 0.761, 0.8132], ["O", 0.0782, 0.0322, 0.8409], ["Ca", 0.7714, 0.0512, 0.0437], ["Ca", 0.6722, 0.1125, 0.5395], ["Ca", 0.3185, 0.1049, 0.1489]]}, "run_times": ["r²SCAN and HSE06 on the channel's crystal in our DFT code (8 atoms): 26 s on 16 vCPUs (Intel Xeon).", "melt and quench of the insulator on the channel with PET-MAD, 10 runs (227 atoms): 669 to 2,847 s each on 16 vCPUs (AMD EPYC, Intel Xeon).", "r²SCAN relaxation of the stack in our DFT code, 10 runs (227 atoms): 162 to 442 s each on 16 vCPUs (AMD EPYC, Intel Xeon).", "melt, quench and vibrations of the glass with PET-MAD, on its energy's gradient, 6 runs (115 atoms): 4,518 to 4,684 s each on 4 vCPUs (AMD EPYC).", "r²SCAN relaxation of the glass in our DFT code, 6 runs (115 atoms): 84 to 730 s each on 16 vCPUs (AMD EPYC, Intel Xeon).", "levels of the glass in our DFT code, once with HSE06 and twice with dielectric-dependent PBE0, 6 runs (115 atoms): 312 to 742 s each on 16 vCPUs (AMD EPYC, Intel Xeon)."]}